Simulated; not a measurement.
{"formula": "EuAu2AlSi", "space_group": "P4/nmm", "property": "electric field gradients and quadrupole couplings", "method": {"name": "r²SCAN", "program": "dft", "known_error": "In our tests on 74 crystals, none a known magnet or with a U, 83 quadrupole couplings lay typically 10% from the measured ones, but small ones can be far off, and in four salts with nearly degenerate d orbitals Fe's Mössbauer splittings were mostly 1.6 to 3 times too large."}, "notes": ["The gradients are for atoms at rest. Vzz is the tensor's principal value of largest size. A coupling is the size of eQVzz/h, for the isotope's tabulated quadrupole moment Q (Stone, IAEA, INDC(NDS)-0833, 2021). A site's number counts its element's sites in the structure's order. The gradients are calculated with harder PAW data than usual, which can change the gradients at elements other than Au by about a tenth.", "Spin–orbit coupling is left out, which can move the gradients at and beside Eu and Au. In our tests it moved some heavy elements' by next to nothing, and Bi's in Bi₂Se₃ by over half.", "We haven't compared a gradient at Eu with measurement, so the known error doesn't cover it.", "The gradients are those of the magnetic state, whose order, uneven filling of the orbitals or slight distortion can give a site a gradient or an asymmetry that the structure's symmetry forbids. Where it makes a site's atoms differ, the largest is given. An NQR line leaves out the hyperfine field of that order, which would split it.", "The remaining notes are on the crystal's structure and ground state.", "r²SCAN puts Eu's filled 4f levels too high, which narrows the gap of a compound of divalent Eu or closes it, and its volume can be 5% too small.", "r²SCAN can choose the wrong magnetic order in a metal."], "caution": "Some of these results are doubtful; see the notes after them.", "values": {"sites": {"Eu": {"Vzz_1e21_V_per_m2": 5.41, "asymmetry": 0.06, "isotope": "151Eu", "quadrupole_coupling_size_MHz": 118, "highest_NQR_line_MHz": 35.4}, "Al": {"Vzz_1e21_V_per_m2": -0.41, "asymmetry": 0.04, "isotope": "27Al", "quadrupole_coupling_size_MHz": 1.45, "highest_NQR_line_MHz": 0.436}, "Si": {"Vzz_1e21_V_per_m2": 0.58, "asymmetry": 0.0}}}, "structure": {"origin_choice": 2, "cell": {"a": 4.344, "c": 10.501}, "sites": [["Eu", "2c", 0.25, 0.25, 0.2406], ["Au", "2a", 0.75, 0.25, 0], ["Au", "2c", 0.25, 0.25, 0.6346], ["Al", "2b", 0.75, 0.25, 0.5], ["Si", "2c", 0.25, 0.25, 0.8671]], "relaxed_in": "r²SCAN", "starting_structure": "a guess, made by putting other elements into another crystal's structure, and relaxing or resizing it with learned potentials"}, "ground_state": {"method": "r²SCAN", "program": "dft", "energy_above_hull_meV_per_atom": 0, "magnetic_order": "antiferromagnetic"}, "notes_on_the_results": {"notes": ["At Au1, a coarser mesh of k-points changes the gradient by 5%.", "At Au2, a coarser mesh of k-points changes the gradient by 17%.", "By Löwdin's projections, Au1's d orbitals hold 9.57 electrons, and dxy + dx²−y² − (dxz + dyz)/2 − dz² is +0.03, with z along the axis of Vzz; Au2's d orbitals hold 9.52 electrons, and dxy + dx²−y² − (dxz + dyz)/2 − dz² is +0.03, with z along the axis of Vzz. These counts move charge from anions to cations, so they compare only between sites with like neighbours, and to about 0.03 electron. A positive imbalance makes Vzz more positive, but uneven p orbitals, which aren't counted, often outweigh it.", "At Eu, Al and Si, a coarser mesh of k-points may change the gradient by up to a quarter, or by 0.04 × 10²¹ V/m² where it is small.", "The remaining notes are on the crystal's structure and ground state.", "Spin–orbit coupling takes the ground state's density of states at the Fermi level from 0.50 to 0.67 per eV per atom. So large a change may come from a sharp peak, and is then unreliable."]}, "run_times": {"this_property": ["r²SCAN single point with electric field gradients, 2 runs (20 atoms, spin-polarised, 800 eV cutoff): 76 s (216 k-points) and 7.6 min (486 k-points) on 16 vCPUs.", "r²SCAN single point (20 atoms, 216 k-points, spin-polarised): 85 s on 16 vCPUs (Intel Xeon).", "Together these used 2.7 vCPU-hours."]}}